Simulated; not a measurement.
{"formula": "LaAuAs", "space_group": "P3m1", "property": "Bader charges", "method": {"name": "r²SCAN, with Bader's analysis of the density", "program": "our DFT code", "known_error": "In our tests on over 100 crystals, our DFT code's and VASP's mean charges of an element differed by 0.01 e in the median, and by about 0.3 e at most, in perchlorates, where our DFT code's match a calculation with all the electrons."}, "notes": ["A Bader charge is not an oxidation state: in a salt it's usually smaller, and in an alloy it also counts how the atoms share the space.", "Our own script averages the atoms' charges, and gives any maximum of the density on a bond between two like atoms of a non-metal or metalloid to those atoms.", "Electrons between the atoms, as in an electride, count as an atom's unless the density has a maximum there.", "The values leave out spin–orbit coupling."], "caution": "The crystal's structure or ground state is in some doubt; see the notes after the results.", "structure": {"cell": {"a": 4.401, "c": 4.301}, "sites": [["La", "1a", 0, 0, 0], ["Au", "1b", "1/3", "2/3", 0.4405], ["As", "1c", "2/3", "1/3", 0.5508]], "relaxed_in": "r²SCAN", "starting_structure": "a calculated one from the Alexandria database"}, "values": {"mean_charges_e": {"La": 1.65, "Au": -0.96, "As": -0.7}, "mean_basin_volumes_Å3": {"La": 22.2, "Au": 26.2, "As": 23.8}}, "ground_state": {"method": "r²SCAN", "program": "our DFT code", "energy_above_hull_meV_per_atom": 108, "magnetic_order": "none"}, "notes_on_the_results": {"notes": ["The remaining notes are on the crystal's structure and ground state.", "Another structure of this formula, one built by analogy with a form of LaAuSb, in space group P6_3/mmc, lies 33 meV per atom below the crystal."]}, "run_times": {"this_property": ["Our DFT code, r²SCAN single point with Bader charges (3 atoms, 3,600 k-points): 56 s on 4 vCPUs (Intel Xeon)."]}}